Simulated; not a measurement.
{"formula": "KTiCl3", "space_group": "P1", "property": "spontaneous polarisation and its reversal", "method": {"name": "r²SCAN+U+rVV10 (U = 1.4 eV on Ti), with a search for a non-polar structure from which the Berry phase could be followed, at 0 K", "program": "The DFT code, with our own scripts for that search", "known_error": "The error of these figures isn't known, since our tests against measurement counted no such run."}, "notes": ["Of five far references that were found, DFT was given only the two that a learned potential, PET-OMat, chose after relaxing each itself. No value here is the potential's.", "References were sought only in the cell of the crystal's magnetic order. An antipolar order that needs a larger cell wasn't tried, and could lie far lower, even below the crystal.", "The search can miss a real ferroelectric, as in our tests it did NaNO₂, which reverses by turning its groups.", "The remaining notes are on the crystal's structure and ground state.", "In our tests on five chlorides and bromides, the gap in r²SCAN with a U was up to 1.5 eV too narrow.", "r²SCAN+U+rVV10 can choose the wrong magnetic order, or give one to a crystal that really has none.", "With a U, an order of the d orbitals can distort a crystal far more than it really does."], "caution": "Some of these results are doubtful; see the notes after them.", "structure": {"cell": {"a": 6.321, "b": 11.806, "c": 11.939, "alpha": 60.59, "beta": 89.99, "gamma": 89.98}, "sites": [["K", "1a", 0, 0, 0], ["K", "1a", 0.0004, 0.3388, 0.3195], ["K", "1a", 0.0103, 0.6608, 0.6597], ["K", "1a", 0.4973, 0.3238, 0.6746], ["K", "1a", 0.4965, 0.6643, 0.9899], ["K", "1a", 0.5065, 0.0061, 0.3323], ["Ti", "1a", 0.1582, 0.3316, 0.9967], ["Ti", "1a", 0.3642, 0.9998, 0.6623], ["Ti", "1a", 0.3716, 0.6654, 0.3292], ["Ti", "1a", 0.6447, 0.3322, 0.9959], ["Ti", "1a", 0.8502, 0.9989, 0.6634], ["Ti", "1a", 0.8572, 0.6645, 0.3303], ["Cl", "1a", 0.1079, 0.0328, 0.484], ["Cl", "1a", 0.1077, 0.1441, 0.7], ["Cl", "1a", 0.1091, 0.8176, 0.8087], ["Cl", "1a", 0.1146, 0.6912, 0.1525], ["Cl", "1a", 0.1153, 0.8169, 0.3577], ["Cl", "1a", 0.1165, 0.4848, 0.4802], ["Cl", "1a", 0.3999, 0.506, 0.833], ["Cl", "1a", 0.4005, 0.1677, 0.9835], ["Cl", "1a", 0.4008, 0.3239, 0.1692], ["Cl", "1a", 0.6071, 0.9754, 0.8428], ["Cl", "1a", 0.608, 0.8439, 0.6343], ["Cl", "1a", 0.609, 0.1814, 0.5091], ["Cl", "1a", 0.6152, 0.5207, 0.2862], ["Cl", "1a", 0.6146, 0.6279, 0.5135], ["Cl", "1a", 0.6158, 0.8503, 0.1843], ["Cl", "1a", 0.8998, 0.1598, 0.1578], ["Cl", "1a", 0.9002, 0.4937, 0.0071], ["Cl", "1a", 0.9007, 0.3407, 0.8264]], "relaxed_in": "r²SCAN+U+rVV10 (U = 1.4 eV on Ti)", "starting_structure": "a calculated one from the Materials Project"}, "values": {"spontaneous_polarisation_μC_per_cm2": null, "switching_barrier_upper_bound_meV_per_atom": null, "polar_well_depth_upper_bound_meV_per_atom": null, "ideal_switching_field_upper_bound_MV_per_cm": null}, "ground_state": {"method": "r²SCAN+U+rVV10", "program": "dft", "energy_above_hull_meV_per_atom": 10, "magnetic_order": "antiferromagnetic", "kind_of_order_is_decided_in_this_method": false}, "notes_on_the_results": {"notes": ["Those differ slightly, which adds to the error of any difference between the runs, and can by itself fail a check.", "This run failed a check, so its figures are only in these notes, as calculated, and aren't given as values. The non-polar structure that was found is so distant that, without a firm path to it, it says little of the polar well.", "No polarisation or barrier is given. The reference is a non-polar structure halfway to the reversed crystal, but its moments aren't the crystal's. Each atom is taken straight to a nearby place of its kind in the reversed copy, so routes on which a group turns far, and most on which layers slide, aren't tried.", "Relaxed with its symmetry held, the reference has space group P-1, and came out 37.4 meV per atom above the crystal.", "With its own axes and origin, it has a = 6.151 Å, b = 11.699 Å, c = 12.211 Å, alpha = 113.34°, beta = 93.18° and gamma = 91.23°, with K at 2i (0.1634, 0.4619, 0.179), K at 2i (0.187, 0.8867, 0.8713), K at 2i (0.2536, 0.1455, 0.4775), Ti at 2i (0.0589, 0.8293, 0.1951), Ti at 2i (0.2674, 0.5256, 0.576), Ti at 2i (0.4436, 0.1748, 0.8083), Cl at 2i (0.0753, 0.3512, 0.39), Cl at 2i (0.1717, 0.9955, 0.6754), Cl at 2i (0.1884, 0.3155, 0.7525), Cl at 2i (0.2079, 0.1878, 0.9796), Cl at 2i (0.2775, 0.6525, 0.0691), Cl at 2i (0.3093, 0.9842, 0.1517), Cl at 2i (0.3317, 0.8646, 0.3691), Cl at 2i (0.3724, 0.6343, 0.7868) and Cl at 2i (0.4208, 0.6169, 0.4432).", "The search found only far references, which take a large shear, or a shift of over 1.2 Å for some atom or 0.56 Å as a root mean square. A real crystal may well not switch by so long a route.", "With a U this crystal's electrons have several states, which weren't searched again in the reference. That could therefore lie lower, so its energy, the well's depth and the field aren't given as values. Where a reference slides back into the crystal, it is relaxed again from a symmetric filling of the orbitals, which can leave it tens of meV per atom too high.", "The remaining notes are on the crystal's structure and ground state.", "The crystal's relaxation began in space group P6_3 with 30 atoms in the primitive cell, and didn't keep that symmetry.", "Started from a learned potential's guess instead, DFT relaxes the crystal into another form, with space group P1 and 25.73 Å³ per atom, which is 6 meV per atom lower.", "The crystal lies 10 meV per atom above another structure of this formula, one from our own calculations in space group Pnma."]}, "run_times": {"this_property": ["The learned potential PET-OMat, screening of polarisation-switching paths (60 atoms, 5 paths): 88 s on 4 vCPUs (AMD EPYC).", "r²SCAN+U+rVV10 relaxation, 8 runs (60 atoms, spin-polarised): from 3.2 min (8 k-points, 6 steps) to 22 min (8 k-points, 42 steps) on 16 vCPUs, summing to 79 min.", "r²SCAN+U+rVV10 single point, 4 runs (60 atoms, spin-polarised): from 4.1 min to 7.8 min (both of those: 36 k-points) on 16 vCPUs (AMD EPYC), summing to 21 min.", "r²SCAN+U+rVV10 relaxation, with its SCF unconverged (60 atoms, 8 k-points, spin-polarised): 17 min on 16 vCPUs (AMD EPYC).", "r²SCAN+U+rVV10 relaxation (60 atoms, 8 k-points, spin-polarised, 34 steps): 5.5 h on 32 vCPUs (AMD EPYC).", "r²SCAN+U+rVV10 single point with band energies, 2 runs (60 atoms, 3×3×3 k-mesh, spin-polarised): 21 min (bands at 81 k-points) and 21 min (bands at 47 k-points) on 16 vCPUs (AMD EPYC).", "Together these used 217 vCPU-hours."]}}